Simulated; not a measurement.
{"series": "The ions of WO2(OH)ₙ, in the gas", "what_changes": "the number of OH ligands, n", "about": "These values are gathered from the members' own records, and the series may have further members that aren't given here. A pair of members is compared in the methods that have both. The methods disagree on it if two put it in opposite orders, each by more than any stated margin, and it's otherwise too close to tell if one is within that margin. Signs are counted likewise. A percentage is null where the mean size is within the margin. Agreement between methods doesn't show that they're right.", "quantities": [{"quantity": "the vertical ionisation energy, in eV", "methods_and_checks": ["Single points in PySCF, in a triple-zeta basis with diffuse functions (quadruple zeta for CCSD(T)), on ωB97X-D3(BJ) structures, with a shared spin–orbit shift and, unless the value is vertical, zero-point energy. A member may never have been made. The check that follows covers only the members that are marked as within it. On 24 measured vertical ionisation energies of transition metals' compounds (d⁰ and d¹⁰ halides and oxides, metallocenes and two carbonyls), ωB97M-V is off by a mean of 0.22 eV (2.3%), which passes the limit of 5% that was set beforehand, as do its trends."], "members": [{"member": "WO2", "note": "In ωB97M-V, WO2 is a mixture of spins (⟨S²⟩ is 0.44, against 0.00 for a pure singlet), and no energy is corrected for that.", "ωB97M-V": 8.89, "PBE0-D3(BJ)": 8.78, "r²SCAN-D4": 8.73, "B2GP-PLYP-D3(BJ)": 8.66, "CCSD(T)": 8.68}, {"member": "WO2(OH)", "ωB97M-V": 9.79, "PBE0-D3(BJ)": 9.78, "r²SCAN-D4": 9.71, "B2GP-PLYP-D3(BJ)": 9.5, "CCSD(T)": 9.6}, {"member": "WO2(OH)2", "note": "In the reference determinant of B2GP-PLYP-D3(BJ), WO2(OH)2⁺ at the neutral's structure is a mixture of spins (⟨S²⟩ is 0.91, against 0.75 for a pure doublet), which makes B2GP-PLYP-D3(BJ) less sure.", "ωB97M-V": 11.27, "PBE0-D3(BJ)": 11.07, "r²SCAN-D4": 10.94, "B2GP-PLYP-D3(BJ)": 11.58, "CCSD(T)": 11.35}], "agreement": {"margin": 0.05, "all methods": {"on_each_member's_sign": {"agree": 3, "disagree": 0}, "on_each_pair's_order": {"agree": 3, "disagree": 0}}, "PBE0-D3(BJ) against ωB97M-V": {"on_each_member's_sign": {"agree": 3, "disagree": 0}, "on_each_pair's_order": {"agree": 3, "disagree": 0}, "mean_difference": -0.107, "mean_absolute_difference_as_percent_of_the_mean_size": 1.1, "mean_absolute_difference_in_changes_between_members_as_percent_of_their_mean_size": 8.0}, "r²SCAN-D4 against ωB97M-V": {"on_each_member's_sign": {"agree": 3, "disagree": 0}, "on_each_pair's_order": {"agree": 3, "disagree": 0}, "mean_difference": -0.19, "mean_absolute_difference_as_percent_of_the_mean_size": 1.9, "mean_absolute_difference_in_changes_between_members_as_percent_of_their_mean_size": 10.5}, "B2GP-PLYP-D3(BJ) against ωB97M-V": {"on_each_member's_sign": {"agree": 3, "disagree": 0}, "on_each_pair's_order": {"agree": 3, "disagree": 0}, "mean_difference": -0.07, "mean_absolute_difference_as_percent_of_the_mean_size": 2.8, "mean_absolute_difference_in_changes_between_members_as_percent_of_their_mean_size": 25.2}, "CCSD(T) against ωB97M-V": {"on_each_member's_sign": {"agree": 3, "disagree": 0}, "on_each_pair's_order": {"agree": 3, "disagree": 0}, "mean_difference": -0.107, "mean_absolute_difference_as_percent_of_the_mean_size": 1.6, "mean_absolute_difference_in_changes_between_members_as_percent_of_their_mean_size": 12.2}}}, {"quantity": "the adiabatic ionisation energy, in eV", "methods_and_checks": ["Single points in PySCF, in a triple-zeta basis with diffuse functions (quadruple zeta for CCSD(T)), on ωB97X-D3(BJ) structures, with a shared spin–orbit shift and, unless the value is vertical, zero-point energy. A member may never have been made. Each ion has the lowest form that any start reached. Other isomers weren't searched for, and may lie lower. The check that follows covers only the members that are marked as within it. On 23 measured adiabatic ionisation energies of transition metals' compounds (small oxides, carbonyls, Cp compounds and three monofluorides), ωB97M-V is off by a mean of 0.22 eV (2.9%), which passes the limit of 5% that was set beforehand, as do its trends."], "members": [{"member": "WO2", "note": "In ωB97M-V, WO2 is a mixture of spins (⟨S²⟩ is 0.44, against 0.00 for a pure singlet), and no energy is corrected for that.", "ωB97M-V": 8.83, "PBE0-D3(BJ)": 8.71, "r²SCAN-D4": 8.69, "B2GP-PLYP-D3(BJ)": 8.59, "CCSD(T)": 8.68}, {"member": "WO2(OH)", "ωB97M-V": 9.21, "PBE0-D3(BJ)": 9.11, "r²SCAN-D4": 9.05, "B2GP-PLYP-D3(BJ)": 8.91, "CCSD(T)": 9.06}, {"member": "WO2(OH)2", "ωB97M-V": 10.67, "PBE0-D3(BJ)": 10.55, "r²SCAN-D4": 10.5, "B2GP-PLYP-D3(BJ)": 10.85, "CCSD(T)": 10.83}], "agreement": {"margin": 0.05, "all methods": {"on_each_member's_sign": {"agree": 3, "disagree": 0}, "on_each_pair's_order": {"agree": 3, "disagree": 0}}, "PBE0-D3(BJ) against ωB97M-V": {"on_each_member's_sign": {"agree": 3, "disagree": 0}, "on_each_pair's_order": {"agree": 3, "disagree": 0}, "mean_difference": -0.113, "mean_absolute_difference_as_percent_of_the_mean_size": 1.2, "mean_absolute_difference_in_changes_between_members_as_percent_of_their_mean_size": 1.1}, "r²SCAN-D4 against ωB97M-V": {"on_each_member's_sign": {"agree": 3, "disagree": 0}, "on_each_pair's_order": {"agree": 3, "disagree": 0}, "mean_difference": -0.157, "mean_absolute_difference_as_percent_of_the_mean_size": 1.6, "mean_absolute_difference_in_changes_between_members_as_percent_of_their_mean_size": 1.6}, "B2GP-PLYP-D3(BJ) against ωB97M-V": {"on_each_member's_sign": {"agree": 3, "disagree": 0}, "on_each_pair's_order": {"agree": 3, "disagree": 0}, "mean_difference": -0.12, "mean_absolute_difference_as_percent_of_the_mean_size": 2.5, "mean_absolute_difference_in_changes_between_members_as_percent_of_their_mean_size": 26.1}, "CCSD(T) against ωB97M-V": {"on_each_member's_sign": {"agree": 3, "disagree": 0}, "on_each_pair's_order": {"agree": 3, "disagree": 0}, "mean_difference": -0.0467, "mean_absolute_difference_as_percent_of_the_mean_size": 1.6, "mean_absolute_difference_in_changes_between_members_as_percent_of_their_mean_size": 16.8}}}, {"quantity": "the adiabatic electron affinity, in eV", "methods_and_checks": ["Single points in PySCF, in a triple-zeta basis with diffuse functions (quadruple zeta for CCSD(T)), on ωB97X-D3(BJ) structures, with a shared spin–orbit shift and, unless the value is vertical, zero-point energy. A member may never have been made. Each ion has the lowest form that any start reached. Other isomers weren't searched for, and may lie lower. The check that follows covers only the members that are marked as within it. On 36 measured adiabatic electron affinities of transition metals' compounds (mostly oxides and carbonyls, with only two halides), ωB97M-V is off by a mean of 0.20 eV (9.8%), which passes the limit of 12% that was set beforehand, as do its trends."], "members": [{"member": "WO2", "note": "It's within the check. In ωB97M-V, WO2 is a mixture of spins (⟨S²⟩ is 0.44, against 0.00 for a pure singlet), and no energy is corrected for that. In the reference determinant of CCSD(T), WO2⁻ is a mixture of spins (⟨S²⟩ is 1.09, against 0.75 for a pure doublet), which makes CCSD(T) and B2GP-PLYP-D3(BJ) less sure.", "ωB97M-V": 2.18, "PBE0-D3(BJ)": 2.09, "r²SCAN-D4": 2.1, "B2GP-PLYP-D3(BJ)": 1.96, "CCSD(T)": 2.07}, {"member": "WO2(OH)", "ωB97M-V": 2.21, "PBE0-D3(BJ)": 2.04, "r²SCAN-D4": 1.95, "B2GP-PLYP-D3(BJ)": 2.11, "CCSD(T)": 2.22}, {"member": "WO2(OH)2", "ωB97M-V": 1.12, "PBE0-D3(BJ)": 0.99, "r²SCAN-D4": 0.91, "B2GP-PLYP-D3(BJ)": 0.88, "CCSD(T)": 1.06}], "agreement": {"margin": 0.05, "all methods": {"on_each_member's_sign": {"agree": 3, "disagree": 0}, "on_each_pair's_order": {"agree": 2, "disagree": 1}}, "PBE0-D3(BJ) against ωB97M-V": {"on_each_member's_sign": {"agree": 3, "disagree": 0}, "on_each_pair's_order": {"agree": 2, "disagree": 0, "too_close_to_tell": 1}, "mean_difference": -0.13, "mean_absolute_difference_as_percent_of_the_mean_size": 7.1, "mean_absolute_difference_in_changes_between_members_as_percent_of_their_mean_size": 7.3}, "r²SCAN-D4 against ωB97M-V": {"on_each_member's_sign": {"agree": 3, "disagree": 0}, "on_each_pair's_order": {"agree": 2, "disagree": 0, "too_close_to_tell": 1}, "mean_difference": -0.183, "mean_absolute_difference_as_percent_of_the_mean_size": 10.0, "mean_absolute_difference_in_changes_between_members_as_percent_of_their_mean_size": 16.5}, "B2GP-PLYP-D3(BJ) against ωB97M-V": {"on_each_member's_sign": {"agree": 3, "disagree": 0}, "on_each_pair's_order": {"agree": 2, "disagree": 0, "too_close_to_tell": 1}, "mean_difference": -0.187, "mean_absolute_difference_as_percent_of_the_mean_size": 10.2, "mean_absolute_difference_in_changes_between_members_as_percent_of_their_mean_size": 12.8}, "CCSD(T) against ωB97M-V": {"on_each_member's_sign": {"agree": 3, "disagree": 0}, "on_each_pair's_order": {"agree": 2, "disagree": 0, "too_close_to_tell": 1}, "mean_difference": -0.0533, "mean_absolute_difference_as_percent_of_the_mean_size": 3.3, "mean_absolute_difference_in_changes_between_members_as_percent_of_their_mean_size": 11.0}}}, {"quantity": "the peak of the total cross section for ionisation by electrons, in Å²", "methods_and_checks": ["The binary-encounter-Bethe (BEB) model, on PySCF's Hartree–Fock orbitals with its threshold moved to DFT's ionisation energy, or on G₀W₀'s levels from ωB97X-D3(BJ). Both have core potentials beyond Ne. On 1 measured peak cross section of a transition metal's compound, BEB on Hartree–Fock's levels is off by 0.30 Å² (2.0%), but that is too few to judge."], "members": [{"member": "WO2", "note": "In ωB97M-V, WO2 is a mixture of spins (⟨S²⟩ is 0.44, against 0.00 for a pure singlet), and no energy is corrected for that.", "BEB on Hartree–Fock's levels": 7.25, "BEB on G₀W₀'s levels": 8.22}, {"member": "WO2(OH)", "BEB on Hartree–Fock's levels": 8.13, "BEB on G₀W₀'s levels": 9.72}, {"member": "WO2(OH)2", "BEB on Hartree–Fock's levels": 9.47, "BEB on G₀W₀'s levels": 11.3}], "agreement": {"BEB on G₀W₀'s levels against BEB on Hartree–Fock's levels": {"on_each_member's_sign": {"agree": 3, "disagree": 0}, "on_each_pair's_order": {"agree": 3, "disagree": 0}, "mean_difference": 1.46, "mean_absolute_difference_as_percent_of_the_mean_size": 17.7, "mean_absolute_difference_in_changes_between_members_as_percent_of_their_mean_size": 38.7}}}, {"quantity": "the mean static electronic polarisability, in Å³", "methods_and_checks": ["ωB97M-V without its VV10 term, in PySCF, with all electrons in x2c-TZVPPall and diffuse functions. The polarisability is the electronic part alone, from the dipole in small static fields. The check that follows covers only the members that are marked as within it. On 16 measured polarisabilities (of hydrides, halides, three metallocenes and OsO4), ωB97M-V is off by a mean of 0.31 Å³ (3.6%), which passes the limit of 6% that was set beforehand, as do its trends."], "members": [{"member": "WO2", "note": "In ωB97M-V, WO2 is a mixture of spins (⟨S²⟩ is 0.44, against 0.00 for a pure singlet), and no energy is corrected for that.", "ωB97M-V": 8.46}, {"member": "WO2(OH)", "ωB97M-V": 7.19}, {"member": "WO2(OH)2", "ωB97M-V": 7.66}]}]}